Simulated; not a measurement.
{"title": "Selective deposition: binding and first reactions of Mo(NMe₂)₄ [tetrakis(dimethylamido)molybdenum] on amorphous WO₃ with 4.1 OH per nm² (a model of tungsten's native oxide)", "notation": "A star marks what is bound to the surface. NMe₂ is dimethylamido.", "series": [{"series": "Selective deposition: Mo(NMe₂)₄ [tetrakis(dimethylamido)molybdenum] on each surface", "what_changes": "the surface"}, {"series": "Selective deposition: each precursor on amorphous WO₃ with 4.1 OH per nm² (a model of tungsten's native oxide)", "what_changes": "the precursor"}], "method": {"slab": "The slab is a free film of fixed area, which a learned potential quenched from the melt, gave three split water molecules on top, and annealed. r²SCAN+rVV10 then relaxed it, and found no lower form in three anneals of 2 ps from 700 K. Its lower part is held, and its back is bare. For this record DFT relaxed all but the 41 held atoms of the slab's 105 (W₂₄H₆O₇₅), in a periodic cell of 13.00 by 13.00 Å at 120° (1.46 nm²) that is 32.5 Å high.", "dft": "Plane-wave PAW DFT, with a cutoff of 540 eV (around which the plane waves fade out), the Γ point alone, Gaussian smearing of 0.01 eV and a dipole correction. Each gas is one molecule in a box, at the same cutoff. Structures were converged on r²SCAN+rVV10's own forces, to 0.03 eV/Å unless a doubt says otherwise, by our optimiser, in which a learned potential only chooses the next point. Each energy is then a single point with a search for lower electronic states, magnetic ones included. The values in HSE06-D3(BJ), optB88-vdW and rev-vdW-DF2 are such single points on r²SCAN+rVV10's structures, and not those methods' own minima or saddles. The values on a finer k-mesh are single points on the same structures. ωB97M-V was run only where r²SCAN+rVV10 gives the slab a gap of over 1.2 eV in all the states concerned.", "search_for_poses": "Poses of the whole molecule were proposed by the learned potential PET-MAD-S 1.6.0 and another learned potential, from 240 starts and by brief heating. DFT relaxed 6 of the lowest. The bound state is the lowest that stayed whole, of those and of the reactions' own starts, and a lower one may exist.", "search_for_reactions": "The sorts of reaction were chosen by rule, from the molecule's groups and the face's sites. Each was searched with the potential PET-MAD (PET-MAD-S 1.6, learned from r²SCAN without spin), with D3(BJ) added, from many docked starts at a few sites of each kind and from the lowest poses, by climbing from half-made bonds and by driving them. A second search with a learned potential proposed further paths. DFT followed the likeliest paths of the likeliest sorts, going by their tops and by how firmly their products are held. A product is its own path's, where one was joined, and a lower one may lie at another site. A saddle has a negative curvature in DFT, and was followed down on both sides. No barrier was searched for between the gas, the bound state and a path's own start. A lower path, or another reaction altogether, may exist.", "warnings": "The optimiser's points go through the program's interface for dynamics, which can warn of a trajectory's energy whenever the search jumps to an unrelated structure. A real change of electronic state at a given structure shows against its single point, and is then listed as a doubt.", "states": "All of these are r²SCAN+rVV10's, unless a key names another method. An atom's number is its place in the cell, and a bonded neighbour is any atom within about 1.3 times the sum of the covalent radii, which at a saddle can be a mere contact. Energies count from the surface before the step, with any arriving gas far away. An imaginary wavenumber is from DFT's curvature along a direction that the optimiser's model gave, so its size is a lower limit. Atoms' moments are Hirshfeld's. A slab's gap and edges are those of the whole thin slab at its k-points, surface states and underside included, so they aren't the material's own. Where a molecule has no bound empty level, its LUMO is a state of its box. The dipole is the whole cell's, and is positive where its positive end is on top. Lists of vibrations hold the other atoms still, and so can give a smaller imaginary one. Positions are those of the molecule and the atoms that hold it, with the vacuum along +z."}, "known_errors": ["This method's transition states missed our check against measurements: r²SCAN+rVV10 put 18 of 19, mostly of small molecules on silicon and metals, lower against the gas than experiments do, and was off by 0.38 eV on average (76% of their mean size, or 3.7 decades in a rate at 250 °C), and rev-vdW-DF2 by 0.30 eV (59%). A second check judged r²SCAN+rVV10's mean errors by pass marks that we fixed beforehand. Its measurements are mostly of small molecules, and its desorptions mostly of weakly bound ones, near 200 K. The 55 free-energy barriers to desorption from metals were 22% off, mostly too high, which passes, but is no better than guessing one value for all (rev-vdW-DF2 was 30% off, mostly too low, and misses). Without Au and Ag r²SCAN+rVV10's error is 32%, which would miss. The 31 on bare oxides and graphite were 18% off, which passes (rev-vdW-DF2 was 29% off, and misses). The 20 prefactors of desorption were 1.5 decades off, mostly too high, which only just passes, but is no better than guessing one value for all. The 16 free-energy barriers to a first reaction on metals were 26% off, mostly too low, which misses (rev-vdW-DF2 was 26% off, mostly too low, and misses). The 14 free-energy barriers to a layer's decomposition on metals were 51% off, mostly too high, which misses, and is no better than guessing one value for all (rev-vdW-DF2 was 50% off, and misses). The worst was four times too high, in a perfect layer that left its fragments no free site, and 3 more layers gave no value. The 10 chances that a precursor reacts at a collision were 4.2 decades off, too high in 8, which misses, and is no better than guessing one value for all (rev-vdW-DF2 was 4.0 decades off, too high in 8, and misses). About half of those references are our estimates from the dose that saturates a face, whereas the calculation is for its best site. The 12 chances that H₂ or CH₄ reacts at a collision with a metal were 1.6 decades off, too high in 12, which passes (rev-vdW-DF2 was 1.0 decades off, too high in 10, and passes). The 43 full layers' densities were 27% off, which misses. On metals the outcome was right for 42 of 43 molecules that react on heating, and 18 of 27 that leave whole, which misses. Another 5 of its slowest cases hadn't ended. No rate was checked for a precursor of Mo, Ru or Hf, on a native oxide, or for any precursor on a layer.", "In r²SCAN+rVV10, 39 bound states moved by 0.02 eV on average (1% of the binding), and by 0.2 eV at most. The tops of 34 fastest reactions moved by 0.11 eV (11% of the barrier): four were lower by 0.1 to 0.5 eV, and three were higher, the worst by 0.8 and 1.2 eV. Once a slower reaction's top fell by 0.5 eV, which made it the fastest. Both searches share their potentials and their rules for sites, so they can miss the same path.", "Outside the rates, energies are electronic ones, extrapolated to no smearing, with no zero-point, thermal or entropy terms and no spin–orbit coupling. They hold for this slab and coverage, and the slab's size wasn't varied for this case.", "The face is one ideal slab, without steps, defects or impurities other than any that its description names, and it carries one such molecule in each cell.", "These are calculated steps on ideal slabs, and no forecast of whether or where a film grows, even where the methods agree. A rule that we built on such steps called 22 of 50 published cases of selective deposition rightly (44%), where always saying “no selectivity” gets 25."], "doubts": ["This is one patch of 1.5 nm² of one glass, whose sites differ from each other and from other patches'. All of its W is W(VI), where a real native oxide has lower oxides and the metal beneath it, which can take or give electrons.", "Some of these results are doubtful; see the notes after them."], "binding": {"value": {"quantity": "adsorption energy, which is negative where it binds. With its sign turned it's the barrier to desorption, if none lies in the way of adsorption", "eV": {"r²SCAN+rVV10": -2.23, "HSE06-D3(BJ)": -1.71, "optB88-vdW": -2.31, "rev-vdW-DF2": -1.93, "r²SCAN+rVV10 on a finer k-mesh": -2.2}, "agreement": "The slab's 4 methods with dispersion agree on the sign, and span 0.60 eV, or 27% of r²SCAN+rVV10's value."}, "held_by": "1 bond between its Mo and the face's O", "shortest_distances_Å": {"its Mo to the face's O": 2.24}, "states": {"the surface alone": {"bonded_neighbours_Å": {"W29": "O74 1.69, O63 1.78, O26 1.82, O18 1.84", "O74": "W29 1.69"}, "bader_charges_e": {"W29": 2.98, "O74": -0.84}, "gap_eV": {"r²SCAN+rVV10": 2.83, "HSE06-D3(BJ)": 3.83}, "band_edges_from_the_vacuum_eV": {"r²SCAN+rVV10": {"highest_filled": -8.19, "lowest_empty": -5.36}, "HSE06-D3(BJ)": {"highest_filled": -8.97, "lowest_empty": -5.14}}, "dipole_e_Å": 0.36}, "the free molecule": {"bonded_neighbours_Å": {"Mo106": "N108 1.94, N135 1.94, N126 1.94, N117 1.94"}, "bader_charges_e": {"Mo106": 1.87}, "homo_lumo_gap_eV": {"r²SCAN+rVV10": 1.8, "HSE06-D3(BJ)": 2.91}}, "the bound molecule": {"bonded_neighbours_Å": {"W29": "O74 1.74, O63 1.76, O26 1.80, O18 1.82", "O74": "W29 1.74, Mo106 2.24", "Mo106": "N108 1.93, N135 1.94, N117 1.94, N126 1.95, O74 2.24"}, "bader_charges_e": {"W29": 3.0, "O74": -1.03, "Mo106": 2.19, "sum over the atoms from the gas": 0.93}, "moments_muB": {"cell": 0.0, "Mo106": -0.81, "W81": 0.15}, "gap_eV": {"r²SCAN+rVV10": 0.16, "HSE06-D3(BJ)": 0.33}, "dipole_e_Å": 2.05}}, "vibrations": {"method": "r²SCAN+rVV10, harmonic, with imaginary wavenumbers written as negative", "moving_atoms": "C8H24MoN4O", "zero_point_energy_less_the_reactants_eV": 0.11, "wavenumbers_per_cm": [3131, 3122, 3116, 3105, 3098, 3096, 3094, 3073, 3064, 3043, 3026, 3026, 3023, 3007, 3006, 3002, 2993, 2983, 2973, 2968, 2967, 2956, 2953, 2949, 1507, 1502, 1500, 1500, 1489, 1485, 1482, 1480, 1479, 1478, 1476, 1473, 1469, 1468, 1459, 1456, 1452, 1445, 1444, 1441, 1425, 1424, 1418, 1414, 1276, 1267, 1266, 1259, 1181, 1167, 1159, 1150, 1142, 1136, 1127, 1125, 1094, 1086, 1085, 1082, 1063, 1058, 1053, 1045, 975, 959, 950, 943, 914, 597, 572, 563, 552, 381, 367, 363, 343, 336, 329, 314, 310, 304, 281, 267, 264, 259, 252, 248, 222, 222, 216, 210, 196, 182, 163, 146, 137, 129, 117, 113, 103, 94, 81, 75, 64, 50, 34, 29, 26, 14]}, "positions_Å": "O18 -6.29 10.44 16.13; O26 -3.74 10.93 14.55; W29 -4.67 9.81 15.60; O63 -4.82 8.24 14.84; O74 -3.75 9.56 17.06; Mo106 -2.67 9.30 19.00; C107 -2.86 6.89 17.19; N108 -2.14 7.62 18.23; C109 -0.76 7.15 18.33; H110 -2.73 5.82 17.34; H111 -2.46 7.15 16.21; H112 -3.93 7.10 17.21; H113 -0.25 7.62 19.17; H114 -0.21 7.39 17.41; H115 -0.75 6.07 18.47; C116 -0.24 10.80 18.30; N117 -1.69 10.86 18.37; C118 -2.24 11.97 17.61; H119 0.14 9.98 18.92; H120 0.20 11.74 18.66; H121 0.09 10.63 17.27; H122 -2.02 11.87 16.54; H123 -3.32 12.04 17.75; H124 -1.79 12.91 17.96; C125 -1.86 7.94 21.50; N126 -1.71 9.13 20.69; C127 -1.12 10.22 21.45; H128 -2.58 8.09 22.30; H129 -2.20 7.10 20.88; H130 -0.90 7.66 21.96; H131 -1.73 10.46 22.33; H132 -1.03 11.11 20.84; H133 -0.12 9.94 21.82; C134 -4.81 10.72 20.38; N135 -4.47 9.49 19.69; C136 -5.62 8.73 19.24; H137 -5.35 10.51 21.31; H138 -5.44 11.37 19.75; H139 -3.90 11.28 20.64; H140 -5.31 7.82 18.73; H141 -6.25 9.32 18.55; H142 -6.24 8.44 20.10"}, "notes_on_the_binding": ["HSE06-D3(BJ)'s values are less sure, since the program warned of the surface alone and the bound molecule (dispersion reference change, gap may close)."], "reactions": [{"sort": "exchange of its NMe₂ with the face's O–H", "equation": "O–H* + Mo(NMe₂)₄ → O–Mo(NMe₂)₃* + HNMe₂", "reacting_bonds": {"where_the_path's_search_began": "at an O atom bonded to one W, with the proton of a neighbour, an OH bonded to one W", "bonds_to_form": ["H102–N108", "Mo106–O55"], "bonds_to_break": ["O56–H102"], "bonds_free_to_break_or_stay": ["Mo106–N108"]}, "outcome": "One saddle was found on the path. The product has a lower form, which a learned potential found and DFT relaxed, and the way to it wasn't calculated.", "doubts": ["Some of these results are doubtful; see the notes after them."], "values": [{"quantity": "barrier, from the bound molecule to the highest saddle", "eV": {"r²SCAN+rVV10": 0.37, "HSE06-D3(BJ)": 0.19, "optB88-vdW": 0.36, "rev-vdW-DF2": 0.27, "r²SCAN+rVV10 on a finer k-mesh": 0.36}, "agreement": "The slab's 4 methods with dispersion span 0.18 eV, or 49% of r²SCAN+rVV10's value."}, {"quantity": "energy of the highest saddle, from the reactants apart", "eV": {"r²SCAN+rVV10": -1.86, "HSE06-D3(BJ)": -1.52, "optB88-vdW": -1.95, "rev-vdW-DF2": -1.66, "r²SCAN+rVV10 on a finer k-mesh": -1.84}, "agreement": "The slab's 4 methods with dispersion agree on the sign, and span 0.43 eV, or 23% of r²SCAN+rVV10's value."}, {"quantity": "reaction energy with all the products on the surface, from the reactants apart", "eV": {"r²SCAN+rVV10": -2.46, "HSE06-D3(BJ)": -2.34, "optB88-vdW": -2.65, "rev-vdW-DF2": -2.32, "r²SCAN+rVV10 on a finer k-mesh": -2.45}, "agreement": "The slab's 4 methods with dispersion agree on the sign, and span 0.33 eV, or 13% of r²SCAN+rVV10's value."}, {"quantity": "reaction energy with the by-product in the gas, from the reactants apart", "eV": {"r²SCAN+rVV10": -1.44, "HSE06-D3(BJ)": -1.49, "optB88-vdW": -1.63, "rev-vdW-DF2": -1.42, "r²SCAN+rVV10 on a finer k-mesh": -1.44}, "agreement": "The slab's 4 methods with dispersion agree on the sign, and span 0.21 eV, or 15% of r²SCAN+rVV10's value."}, {"quantity": "the same, with the product in its settled form", "eV": {"r²SCAN+rVV10": -1.55, "HSE06-D3(BJ)": -1.56, "optB88-vdW": -1.7, "rev-vdW-DF2": -1.49, "r²SCAN+rVV10 on a finer k-mesh": -1.55}, "agreement": "The slab's 4 methods with dispersion agree on the sign, and span 0.21 eV, or 14% of r²SCAN+rVV10's value."}, {"quantity": "desorption energy of the by-product, which includes the surface's relaxation afterwards, with no barrier searched for", "eV": {"r²SCAN+rVV10": 1.01, "HSE06-D3(BJ)": 0.85, "optB88-vdW": 1.03, "rev-vdW-DF2": 0.9, "r²SCAN+rVV10 on a finer k-mesh": 1.02}, "agreement": "The slab's 4 methods with dispersion agree on the sign, and span 0.18 eV, or 18% of r²SCAN+rVV10's value."}], "notes": ["HSE06-D3(BJ)'s values are less sure, since the program warned of the surface before the step, the path's start, the saddle, the path's end, the surface after the step and the settled product (dispersion reference change, gap may close)."], "states": [{"state": "the path's start", "is": "a minimum", "energy_eV": -1.91, "lengths_Å": {"H102–N108": 2.51, "Mo106–O55": 2.24, "O56–H102": 0.97, "Mo106–N108": 1.94}, "bonded_neighbours_Å": {"O55": "W17 1.77, Mo106 2.24", "O56": "H102 0.97, W73 1.90", "H102": "O56 0.97", "Mo106": "N135 1.92, N117 1.93, N108 1.94, N126 1.96, O55 2.24", "N108": "C107 1.45, C109 1.46, Mo106 1.94"}, "bader_charges_e": {"O55": -1.05, "O56": -1.15, "H102": 0.61, "Mo106": 2.2, "N108": -1.16, "sum over the atoms from the gas": 0.92}, "moments_muB": {"cell": 0.0, "Mo106": 0.8, "W81": -0.15, "W65": -0.11, "W49": -0.11}, "gap_eV": {"r²SCAN+rVV10": 0.15, "HSE06-D3(BJ)": 0.31}, "dipole_e_Å": 2.22}, {"state": "the saddle", "is": "a saddle", "energy_eV": -1.86, "lengths_Å": {"H102–N108": 1.51, "Mo106–O55": 2.12, "O56–H102": 1.06, "Mo106–N108": 2.05}, "angles_deg": {"O56–H102–N108": 169, "Mo106–N108–H102": 105, "N108–Mo106–O55": 82}, "imaginary_wavenumber_per_cm": 164, "bonded_neighbours_Å": {"O55": "W17 1.77, Mo106 2.12", "O56": "H102 1.06, W73 1.82", "H102": "O56 1.06", "Mo106": "N117 1.91, N135 1.92, N126 1.97, N108 2.05, O55 2.12", "N108": "C107 1.46, C109 1.46, Mo106 2.05"}, "bader_charges_e": {"O55": -1.05, "O56": -1.11, "H102": 0.62, "Mo106": 2.18, "N108": -1.17}, "moments_muB": {"cell": 0.0, "Mo106": -0.65, "W17": 0.16, "W41": 0.11}, "gap_eV": {"r²SCAN+rVV10": 0.1, "HSE06-D3(BJ)": 0.22}, "dipole_e_Å": 2.15}, {"state": "the path's end", "is": "a minimum", "energy_eV": -2.46, "lengths_Å": {"H102–N108": 1.03, "Mo106–O55": 2.06, "O56–H102": 1.97, "Mo106–N108": 2.22}, "bonded_neighbours_Å": {"O55": "W17 1.77, Mo106 2.06", "O56": "W73 1.73", "H102": "N108 1.03", "Mo106": "N117 1.90, N135 1.93, N126 1.97, N108 2.22, O55 2.06", "N108": "H102 1.03, C107 1.48, C109 1.48, Mo106 2.22"}, "bader_charges_e": {"O55": -1.03, "O56": -0.93, "H102": 0.44, "Mo106": 2.04, "N108": -1.11}, "gap_eV": {"r²SCAN+rVV10": 0.24, "HSE06-D3(BJ)": 0.77}, "dipole_e_Å": 2.08}, {"state": "the surface after the step", "is": "a minimum", "lengths_Å": {"Mo106–O55": 1.87}, "bonded_neighbours_Å": {"O55": "W17 1.85, Mo106 1.87", "O56": "W73 1.71", "Mo106": "O55 1.87, N117 1.89, N135 1.91, N126 1.91, C116 2.63"}, "bader_charges_e": {"O55": -1.06, "O56": -0.87, "Mo106": 2.12}, "moments_muB": {"cell": 0.0, "Mo106": -0.42, "W17": 0.33}, "gap_eV": {"r²SCAN+rVV10": 0.53, "HSE06-D3(BJ)": 1.23}, "band_edges_from_the_vacuum_eV": {"r²SCAN+rVV10": {"highest_filled": -3.75, "lowest_empty": -3.22}, "HSE06-D3(BJ)": {"highest_filled": -4.2, "lowest_empty": -2.97}}, "dipole_e_Å": 2.1}, {"state": "the leaving gas", "is": "a molecule of C₂H₇N", "lengths_Å": {"H102–N108": 1.01}, "bonded_neighbours_Å": {"H102": "N108 1.01", "N108": "H102 1.01, C109 1.45, C107 1.45"}, "bader_charges_e": {"H102": 0.34, "N108": -1.03}, "homo_lumo_gap_eV": {"r²SCAN+rVV10": 5.15, "HSE06-D3(BJ)": 5.6}}, {"state": "the settled product", "bonded_neighbours_Å": {"O55": "W17 1.85, Mo106 1.87", "O56": "W73 1.72", "Mo106": "O55 1.87, N135 1.88, N126 1.91, N117 1.92"}, "bader_charges_e": {"O55": -1.07, "O56": -0.91, "Mo106": 2.12}, "moments_muB": {"cell": 0.0, "Mo106": -0.43, "W17": 0.35}, "gap_eV": {"r²SCAN+rVV10": 0.58, "HSE06-D3(BJ)": 1.28}, "dipole_e_Å": 2.17}], "vibrations_at_its_top": {"method": "r²SCAN+rVV10, harmonic, with imaginary wavenumbers written as negative", "moving_atoms": "C8H25MoN4O", "zero_point_energy_less_the_reactants_eV": 0.05, "wavenumbers_per_cm": [3127, 3124, 3110, 3109, 3105, 3094, 3092, 3070, 3058, 3047, 3036, 3035, 3030, 3023, 3001, 2991, 2987, 2986, 2980, 2978, 2958, 2958, 2942, 2935, 1748, 1506, 1503, 1501, 1497, 1492, 1487, 1486, 1483, 1481, 1477, 1474, 1471, 1467, 1465, 1462, 1453, 1447, 1444, 1439, 1435, 1428, 1424, 1418, 1409, 1279, 1261, 1256, 1251, 1213, 1185, 1167, 1165, 1162, 1135, 1130, 1122, 1115, 1092, 1084, 1082, 1077, 1073, 1064, 1059, 1054, 1043, 965, 953, 944, 921, 813, 600, 567, 552, 490, 399, 384, 372, 364, 342, 322, 319, 306, 303, 280, 271, 262, 252, 249, 234, 223, 217, 216, 200, 184, 180, 154, 150, 138, 124, 112, 109, 105, 96, 90, 75, 67, 43, 30, 25, -15, -46]}, "positions_Å": {"the saddle": "W17 11.82 0.47 15.59; O55 11.50 0.86 17.29; O56 10.12 3.54 16.56; W73 10.15 3.71 14.74; H102 10.71 3.29 17.41; Mo106 11.26 1.28 19.36; C107 12.84 3.59 18.27; N108 11.49 3.21 18.69; C109 10.82 4.32 19.38; H110 13.47 3.88 19.12; H111 12.80 4.44 17.59; H112 13.32 2.76 17.75; H113 9.83 4.01 19.72; H114 10.69 5.15 18.67; H115 11.39 4.69 20.23; C116 9.03 -0.18 18.07; N117 9.45 0.73 19.14; C118 8.32 1.44 19.73; H119 9.75 -0.98 17.92; H120 8.95 0.35 17.12; H121 8.07 -0.63 18.32; H122 7.60 0.73 20.14; H123 8.66 2.10 20.53; H124 7.81 2.05 18.97; C125 12.03 2.67 21.92; N126 11.11 1.78 21.26; C127 10.46 0.91 22.22; H128 12.74 2.11 22.54; H129 12.61 3.25 21.20; H130 11.52 3.38 22.58; H131 11.20 0.26 22.71; H132 9.73 0.27 21.73; H133 9.96 1.49 23.01; C134 12.38 -1.51 19.21; N135 12.55 -0.13 19.59; C136 13.91 0.31 19.77; H137 11.32 -1.77 19.15; H138 12.83 -2.16 19.98; H139 12.85 -1.73 18.25; H140 13.95 1.38 19.98; H141 14.51 0.11 18.87; H142 14.38 -0.21 20.61", "the surface after the step": "W17 11.81 0.45 15.56; O55 11.42 0.60 17.36; O56 10.02 3.73 16.67; W73 10.10 3.76 14.96; Mo106 10.90 -0.11 19.01; C116 8.38 -0.40 18.31; N117 9.11 0.40 19.30; C118 8.53 1.69 19.62; H119 9.07 -1.11 17.82; H120 7.98 0.24 17.52; H121 7.59 -1.00 18.77; H122 7.53 1.55 20.06; H123 9.16 2.21 20.35; H124 8.43 2.31 18.73; C125 13.10 1.75 19.82; N126 11.99 0.89 20.22; C127 11.94 0.68 21.65; H128 14.06 1.31 20.10; H129 13.09 1.91 18.74; H130 13.02 2.73 20.31; H131 12.87 0.21 22.02; H132 11.10 0.02 21.91; H133 11.80 1.63 22.18; C134 10.56 -3.14 19.19; N135 11.40 -1.95 19.14; C136 12.82 -2.25 19.06; H137 9.51 -2.86 19.29; H138 10.84 -3.76 20.05; H139 10.69 -3.73 18.28; H140 13.41 -1.35 18.90; H141 13.01 -2.92 18.21; H142 13.16 -2.74 19.98"}, "notes_on_the_results": {"doubts": ["Another proposed path, which might be lower, came to nothing in DFT. The path has a hump, at which no saddle was found."]}}, {"sort": "scission of its Mo–NMe₂ bond", "equation": "Mo(NMe₂)₄ → Mo(NMe₂)₃* + NMe₂*", "outcome": "DFT joined no sound path from the reactants to the product. Nor did it find a saddle near the proposed top.", "doubts": ["Some of these results are doubtful; see the notes after them."], "values": [{"quantity": "barrier, from the bound molecule to the constrained top", "eV": {"r²SCAN+rVV10": 0.72, "HSE06-D3(BJ)": 0.55, "optB88-vdW": 0.6, "rev-vdW-DF2": 0.59, "r²SCAN+rVV10 on a finer k-mesh": 0.69}, "agreement": "The slab's 4 methods with dispersion span 0.17 eV, or 24% of r²SCAN+rVV10's value."}, {"quantity": "energy of the constrained top, from the reactants apart", "eV": {"r²SCAN+rVV10": -1.52, "HSE06-D3(BJ)": -1.16, "optB88-vdW": -1.71, "rev-vdW-DF2": -1.34, "r²SCAN+rVV10 on a finer k-mesh": -1.51}, "agreement": "The slab's 4 methods with dispersion agree on the sign, and span 0.55 eV, or 36% of r²SCAN+rVV10's value."}, {"quantity": "reaction energy with all the products on the surface, from the reactants apart", "eV": {"r²SCAN+rVV10": -2.12, "HSE06-D3(BJ)": -1.69, "optB88-vdW": -2.23, "rev-vdW-DF2": -1.85, "r²SCAN+rVV10 on a finer k-mesh": -2.09}, "agreement": "The slab's 4 methods with dispersion agree on the sign, and span 0.54 eV, or 25% of r²SCAN+rVV10's value."}], "notes": ["HSE06-D3(BJ)'s values are less sure, since the program warned of the surface before the step, the surface after the step and the constrained top (dispersion reference change, gap may close)."], "states": [{"state": "the constrained top", "lengths_Å": {"Mo106–O74": 1.84, "N135–W29": 2.06, "Mo106–N135": 2.96, "O74–W29": 1.91}, "bonded_neighbours_Å": {"W29": "O63 1.79, O18 1.82, O26 1.90, O74 1.91, N135 2.06", "O74": "Mo106 1.84, W29 1.91", "Mo106": "O74 1.84, N117 1.91, N126 1.91, N108 1.92", "N135": "C136 1.46, C134 1.47, W29 2.06"}, "bader_charges_e": {"W29": 2.92, "O74": -1.06, "Mo106": 2.16, "N135": -1.18}, "moments_muB": {"cell": 0.0, "Mo106": 0.54, "W29": -0.12}, "gap_eV": {"r²SCAN+rVV10": 0.06, "HSE06-D3(BJ)": 0.13}, "dipole_e_Å": 2.27}, {"state": "the surface after the step", "is": "a minimum", "energy_eV": -2.12, "lengths_Å": {"Mo106–O74": 1.86, "N135–W29": 1.94, "Mo106–N135": 4.16, "O74–W29": 1.96}, "bonded_neighbours_Å": {"W29": "O63 1.80, O18 1.81, O26 1.86, O74 1.96, N135 1.94", "O74": "Mo106 1.86, W29 1.96", "Mo106": "O74 1.86, O52 2.25, N108 1.92, N117 1.93, N126 1.95", "N135": "C134 1.45, C136 1.46, W29 1.94"}, "bader_charges_e": {"W29": 3.0, "O74": -1.11, "Mo106": 2.28, "N135": -1.19, "sum over the atoms from the gas": 1.1}, "moments_muB": {"cell": 0.0, "Mo106": -0.75, "W49": 0.17, "W41": 0.14}, "gap_eV": {"r²SCAN+rVV10": 0.16, "HSE06-D3(BJ)": 0.32}, "band_edges_from_the_vacuum_eV": {"r²SCAN+rVV10": {"highest_filled": -3.35, "lowest_empty": -3.19}, "HSE06-D3(BJ)": {"highest_filled": -3.44, "lowest_empty": -3.12}}, "dipole_e_Å": 2.12, "other_bonds_since_the_reactants": "O52–Mo106 formed"}], "notes_on_the_results": {"doubts": ["Its top is no saddle, but a structure on the way that stands in for one, so it's rough.", "The single point of the constrained top, whose energy is the one used, lies 0.08 eV below the run that made its structure, so the two are probably in different electronic states."]}}], "rates": {"about": "Rates are by transition-state theory, from each named method's energies on r²SCAN+rVV10's structures, with a value for each temperature. The spread is the range of the methods' logarithms. rev-vdW-DF2 and optB88-vdW are close kin, so their agreement shows little. Gases are ideal, with their translation, rigid rotation, symmetry number and spin. Calculated vibrations are r²SCAN+rVV10's harmonic ones, of the whole molecule and of the surface's light atoms that it engages. A small imaginary one counts as real, and any under 50 cm⁻¹ is raised to that. Estimated vibrations come from a rule of ours, which turns a gas's rigid motions into soft vibrations and is fitted to calculated ones, so their prefactors are only typical ones. On 919 calculated states, most of them outside that fit, it misses the free energy's thermal part by 12% on average (about 13-fold in a rate at 280 °C), and by far more with bulky ligands, so it's shifted to match a like calculated state where there is one. Every site is taken to cover 0.2 nm², to match the calculated one, to ignore its neighbours and to trap each molecule that strikes it while it's empty. Desorption follows from that by detailed balance. “At once” marks a constant over kT/h, about 10¹³ s⁻¹, where this theory fails and no spread is given. A reaction's rate is how fast an unreacted site is converted for good, if that were its only reaction. A product can fall back until its by-product leaves, or until a further step uses it up, which is assumed to take a second. Only the time that a site spends unreacted is counted, so a rate can exceed that step's. The rate includes the wait for a molecule, so it can't exceed the collisions, and methods that all reach that limit may still differ on the barrier. Tunnelling, other conformers and a weakly bound molecule's free gliding are left out, so the spread isn't the whole error. These are single steps on an ideal face, and not rates of growth.", "celsius": [150, 250, 350, 450], "gas_pressure_Pa": 10, "log10_collisions_with_a_site_per_second": [4.2, 4.1, 4.1, 4.1], "the_whole_molecule": {"vibrations": "calculated", "entropy_of_adsorption_J_per_mol_K_at_250_C_and_1_bar": -210, "desorption": {"log10_prefactor_per_second_at_250_C": 18.9, "arrhenius_activation_energy_eV_at_250_C": {"r²SCAN+rVV10": 2.06, "rev-vdW-DF2": 1.76, "optB88-vdW": 2.14, "HSE06-D3(BJ)": 1.54}, "log10_rate_constant_per_second": {"r²SCAN+rVV10": [-5.6, -0.9, 2.2, 4.5], "rev-vdW-DF2": [-2.1, 1.9, 4.6, 6.6], "optB88-vdW": [-6.6, -1.7, 1.6, 3.9], "HSE06-D3(BJ)": [0.6, 4.1, 6.4, 8.1], "spread": [7.2, 5.8, 4.8, 4.2]}}, "log10_share_of_sites_taken_if_it_did_not_react": {"r²SCAN+rVV10": [0.0, 0.0, 0.0, -0.6], "rev-vdW-DF2": [0.0, 0.0, -0.7, -2.5], "optB88-vdW": [0.0, 0.0, 0.0, -0.2], "HSE06-D3(BJ)": [0.0, -0.3, -2.3, -4.1], "spread": [0.0, 0.3, 2.3, 3.9]}}, "reactions": [{"equation": "O–H* + Mo(NMe₂)₄ → O–Mo(NMe₂)₃* + HNMe₂", "vibrations": "calculated", "over_its_transition_state_from_the_bound_molecule": {"log10_prefactor_per_second_at_250_C": 12.0, "arrhenius_activation_energy_eV_at_250_C": {"r²SCAN+rVV10": 0.31, "rev-vdW-DF2": 0.2, "optB88-vdW": 0.29, "HSE06-D3(BJ)": 0.13}, "log10_rate_constant_per_second": {"r²SCAN+rVV10": [8.4, 9.1, 9.5, 9.9], "rev-vdW-DF2": [9.6, 10.1, 10.4, 10.6], "optB88-vdW": [8.5, 9.2, 9.6, 10.0], "HSE06-D3(BJ)": [10.5, 10.8, 11.0, 11.1], "spread": [2.1, 1.7, 1.5, 1.2]}}, "log10_reverse_rate_constant_per_second": {"r²SCAN+rVV10": [7.2, 8.2, 8.9, 9.5], "rev-vdW-DF2": [6.4, 7.6, 8.4, 9.0], "optB88-vdW": [5.9, 7.2, 8.1, 8.7], "HSE06-D3(BJ)": [4.5, 6.0, 7.1, 7.9], "spread": [2.7, 2.2, 1.8, 1.6]}, "desorption_of_its_by_product": {"log10_prefactor_per_second_at_250_C": 18.5, "arrhenius_activation_energy_eV_at_250_C": {"r²SCAN+rVV10": 0.88, "rev-vdW-DF2": 0.77, "optB88-vdW": 0.89, "HSE06-D3(BJ)": 0.72}, "log10_rate_constant_per_second": {"r²SCAN+rVV10": [8.0, 10.0, 11.4, 12.3], "rev-vdW-DF2": [9.3, 11.1, 12.3, 13.1], "optB88-vdW": [7.8, 9.9, 11.3, 12.2], "HSE06-D3(BJ)": [9.9, 11.6, 12.7, "at once"], "spread": [2.1, 1.7, 1.4, null]}}, "log10_chance_that_a_colliding_molecule_reacts_before_it_leaves": {"r²SCAN+rVV10": [0.0, 0.0, 0.0, 0.0], "rev-vdW-DF2": [0.0, 0.0, 0.0, 0.0], "optB88-vdW": [0.0, 0.0, 0.0, 0.0], "HSE06-D3(BJ)": [0.0, 0.0, 0.0, 0.0], "spread": [0.0, 0.0, 0.0, 0.0]}, "log10_rate_per_site_per_second_if_it_were_the_only_reaction": {"r²SCAN+rVV10": [4.2, 4.1, 4.1, 4.1], "rev-vdW-DF2": [4.2, 4.1, 4.1, 4.1], "optB88-vdW": [4.2, 4.1, 4.1, 4.1], "HSE06-D3(BJ)": [4.2, 4.1, 4.1, 4.1], "spread": [0.0, 0.0, 0.0, 0.0]}}, {"equation": "Mo(NMe₂)₄ → Mo(NMe₂)₃* + NMe₂*", "note": "A constrained structure stands in for its transition state, so its rate is rough. By r²SCAN+rVV10 at 150 °C its product mostly falls back, so its rate rests on the assumed further step, and would be higher if that is quicker.", "vibrations": "calculated and estimated", "over_its_transition_state_from_the_bound_molecule": {"log10_prefactor_per_second_at_250_C": 12.0, "log10_rate_constant_per_second": {"r²SCAN+rVV10": [4.3, 5.7, 6.7, 7.5], "rev-vdW-DF2": [5.7, 6.9, 7.8, 8.3], "optB88-vdW": [5.6, 6.8, 7.7, 8.3], "HSE06-D3(BJ)": [6.2, 7.3, 8.1, 8.6], "spread": [1.9, 1.6, 1.4, 1.1]}}, "log10_rate_per_site_per_second_if_it_were_the_only_reaction": {"r²SCAN+rVV10": [-1.1, -1.1, -1.1, -1.7], "rev-vdW-DF2": [-0.8, -0.8, -1.5, -3.4], "optB88-vdW": [-0.8, -0.8, -0.9, -1.1], "HSE06-D3(BJ)": [0.0, -0.5, -2.7, -4.5], "spread": [1.1, 0.6, 1.8, 3.4]}}]}, "notes_on_the_results": {"doubts": ["In r²SCAN+rVV10 both the bound molecule and the face have gained spin, so an electron has probably moved between them, and the binding includes that.", "D3's coefficients for W switch near these structures, by a step of about 0.13 eV for each such atom, so HSE06-D3(BJ)'s values are less sure."]}, "run_times": ["placing of the adsorbate's starts, by geometry alone: 8 s on 4 vCPUs (Intel Xeon).", "relaxations with a learned potential, and not DFT, 2 runs (142 atoms): 2 to 46 s each on one shared H100.", "anneals by molecular dynamics, and relaxations with a learned potential, and not DFT, 3 runs (132 to 142 atoms): 44 to 69 s each on one shared H100.", "search for poses with the learned potential PET-MAD-S 1.6.0 and D3 (142 atoms): 1,928 s on 16 vCPUs (Intel Xeon).", "r²SCAN+rVV10 relaxation, with the learned potential PET-MAD choosing the steps, 24 runs (105 to 142 atoms): 43 to 4,326 s each on 16 vCPUs (AMD EPYC, Intel Xeon).", "r²SCAN+rVV10 single point, with a search for lower electronic states, 29 runs (105 to 142 atoms): 77 to 2,276 s each on 16 vCPUs (AMD EPYC, Intel Xeon).", "r²SCAN+rVV10 relaxation of a molecule in the DFT code, with the learned potential PET-MAD choosing the steps (37 atoms): 172 s on 16 vCPUs (AMD EPYC).", "r²SCAN+rVV10 single point of a molecule in the DFT code, with a search for lower electronic states, 2 runs (37 atoms): 112 to 179 s each on 16 vCPUs (AMD EPYC, Intel Xeon).", "search for the step's paths with the learned potential PET-MAD and D3(BJ), 2 runs (142 atoms): 3,413 to 4,963 s each on 32 vCPUs (Intel Xeon).", "first guesses at the step's saddles with the learned potential PET-MAD and D3(BJ), 2 runs (142 atoms): 613 to 934 s each on 16 vCPUs (AMD EPYC).", "searches for saddles and their ends with a learned potential, and not DFT, 6 runs (142 atoms): 43 to 659 s each on one shared H100.", "turning groups about their bonds, with no energies, 2 runs: 4 s each on 4 vCPUs (AMD EPYC).", "checks of the proposed structures with the learned potential PET-MAD and D3(BJ), 2 runs (142 atoms): 505 to 676 s each on 8 vCPUs (AMD EPYC).", "r²SCAN+rVV10 search for saddles and their ends in the DFT code, with the learned potential PET-MAD choosing the steps, 3 runs (142 atoms): 10,088 to 36,166 s each on 32 vCPUs (Intel Xeon).", "r²SCAN+rVV10 relaxation of a molecule in the DFT code, with the learned potential PET-MAD choosing the steps (10 atoms): 45 s on 8 vCPUs (Intel Xeon).", "r²SCAN+rVV10 single point of a molecule in the DFT code, with a search for lower electronic states, 2 runs (10 atoms): 39 to 50 s each on 8 vCPUs (Intel Xeon).", "rev-vdW-DF2 single point, with a search for lower electronic states, 6 runs (105 to 142 atoms): 56 to 510 s each on 16 vCPUs (AMD EPYC, Intel Xeon).", "optB88-vdW single point, with a search for lower electronic states, 6 runs (105 to 142 atoms): 71 to 376 s each on 16 vCPUs (AMD EPYC, Intel Xeon).", "HSE06-D3(BJ) single point, with a search for lower electronic states, 5 runs (132 to 142 atoms): 336 to 2,284 s each on 16 vCPUs (AMD EPYC, Intel Xeon).", "rev-vdW-DF2 single point of a molecule in the DFT code, with a search for lower electronic states (37 atoms): 73 s on 16 vCPUs (AMD EPYC).", "optB88-vdW single point of a molecule in the DFT code, with a search for lower electronic states (37 atoms): 75 s on 16 vCPUs (AMD EPYC).", "HSE06-D3(BJ) single point of a molecule in the DFT code, with a search for lower electronic states (37 atoms): 13 s on one H200.", "rev-vdW-DF2 single point of a molecule in the DFT code, with a search for lower electronic states (10 atoms): 29 s on 8 vCPUs (AMD EPYC).", "optB88-vdW single point of a molecule in the DFT code, with a search for lower electronic states (10 atoms): 28 s on 8 vCPUs (AMD EPYC).", "HSE06-D3(BJ) single point of a molecule in the DFT code, with a search for lower electronic states (10 atoms): 35 s on 8 vCPUs (AMD EPYC).", "HSE06-D3(BJ) single point, with a search for lower electronic states (105 atoms): 19 s on one H200.", "rev-vdW-DF2 single points on 4 structures in the DFT code, with a search for lower electronic states (142 atoms): 1,255 s on 16 vCPUs (Intel Xeon).", "optB88-vdW single points on 4 structures in the DFT code, with a search for lower electronic states (142 atoms): 1,745 s on 16 vCPUs (Intel Xeon).", "HSE06-D3(BJ) single points on 4 structures in the DFT code, with a search for lower electronic states (142 atoms): 9,801 s on 16 vCPUs (Intel Xeon).", "r²SCAN+rVV10 single points on 4 structures in the DFT code, with a search for lower electronic states (142 atoms): 7,868 s on 16 vCPUs (Intel Xeon).", "search for the lowest product with the learned potential PET-MAD and D3(BJ) (142 atoms): 963 s on 16 vCPUs (AMD EPYC).", "r²SCAN+rVV10 search near a path's top in the DFT code, with the learned potential PET-MAD choosing the steps (142 atoms): 526 s on 16 vCPUs (AMD EPYC).", "r²SCAN+rVV10 force constants by finite differences in the DFT code, 29 runs (37 to 142 atoms): 180 to 10,119 s each on 16 vCPUs (AMD EPYC, Intel Xeon).", "r²SCAN+rVV10 force constants by finite differences in the DFT code (10 atoms): 261 s on 8 vCPUs (AMD EPYC)."]}